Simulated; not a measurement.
{"title": "Diffusion of Ag through NbAl₃, by Al vacancies", "series": ["Ag in intermetallic compounds, on a host atom's site", "Guests in NbAl₃, on the Al site"], "method": "Plane-wave PAW DFT in our DFT code, in a neutral periodic cell of the ideal crystal, of fixed size, at 0 K, with no zero-point energy or spin–orbit coupling. The learned potential PET-OMat-S 1.0 proposed starting structures, and gives none of the values. r²SCAN relaxed them with quicker settings: a 2×2×2 k-mesh, a smearing of 0.2 eV, coarser grids, larger cores for a host's late metals, and plane waves that fade out around 390 eV. r²SCAN's energies are single points at those structures, on a 6×6×5 mesh (interpolated from a coarser one) with that cutoff at 450 eV and a search for lower electronic and magnetic states, and are extrapolated from a smearing of 0.1 eV to none. PBEsol, RPBE and optB86b-vdW gave single points on the coarse mesh, with spin only where r²SCAN has moments and with those structures stretched to each one's own lattice, and take r²SCAN's correction for the mesh.", "search": "The potential found 22 forms and tried 76 paths between them. r²SCAN then made 17 relaxations, screened the saddles that could matter by single points, and made 8 climbing-image elastic bands, from bent starts. No saddle's vibrations were calculated. The search allows one vacancy, within 5.2 Å of the guest, and at most one host atom on a wrong site, so it leaves out clusters of vacancies. This is diffusion through the perfect lattice, while in a real film grain boundaries are often much faster.", "definitions": "The migration barrier is the highest saddle of the lowest path found on which the guest can travel without end, over the defect's lowest form. The pair has to travel as a whole, so the vacancy must also get round the guest, or leave it and come back. A binding energy is positive where the two attract. The activation energies are the highest saddle over the lone guest on its site, with and without the cost of making the vacancy, and hold at low temperature while few guests are paired. But where a vacancy costs less than the binding energy, most guests on these sites are paired in equilibrium, so the one with equilibrium vacancies counts from the pair, and equals the migration barrier. Clusters aren't allowed for. A guest that prefers another sort of site has to pay that difference too. A removed host atom goes to a reservoir at either of two limits. Each is where the host meets that pure element (body-centred cubic Nb; face-centred cubic Al) or, if that comes first, where the other element's vacancies cost nothing. Each method has its own limits, which are named as in r²SCAN. These are outer bounds, which ignore antisites, the host's other compounds and any that the guest would form. A relaxation volume is by how much the defect would swell the crystal at a fixed shape (which the bulk modulus also assumes), and directions are on the conventional cell's three axes.", "known_errors": "Against measurements, the main method's activation energies with equilibrium vacancies, taken at a pure element's chemical potential or midway between the two and not at these records' narrower limits, were 51% off on average (2.25 eV, and at worst 101% too high, for Mo in MoSi₂) for 10 cases in TiC, ZrC, NbC, NiAl, MoSi₂, TiSi₂, CoSi₂ and TiN, and 9 were too high. That misses our mark for the values. The other functionals erred alike. The cell's size and the search's limits explain a part. The rest, which wasn't tested, is probably that real samples are off stoichiometry, and diffuse by clusters of defects or along boundaries. So diffusion in a real film may be many decades faster. The barrier wasn't checked apart from the other terms. In tests, a final mesh 1.6 times as dense moved 9 barriers by 0.01 eV on average (0.4% of their size, and 0.03 eV at most), and 21 vacancies' formation energies by 0.03 eV on average (1.4% of their size, and 0.13 eV at most). Cells of twice the size moved 14 barriers by 0.09 eV on average (3.0% of their size, and 0.39 eV at most), and 12 vacancies' formation energies by 0.07 eV on average (2.3% of their size, and 0.29 eV at most). VASP in our DFT code's place moved 7 barriers by 0.01 eV on average (0.3% of their size, and 0.02 eV at most), and 4 vacancies' formation energies by 0.01 eV on average (0.3% of their size, and 0.02 eV at most). The search can miss a lower path or form. Of 53 routes that a test searched again, twice as hard and with other potentials, 4 ended with a saddle or a resting form over 0.1 eV lower, and 2 with one that much higher, by up to 23% of the barrier. Binding energies are less sure in proportion. The denser mesh moved 7 of them by 0.03 eV on average (9% of their size, and 0.06 eV at most), and the larger cells moved 10 by 0.04 eV (10%, and 0.14 eV at most).", "host": {"name": "NbAl₃", "structure": "TiAl₃ type", "space_group": "I4/mmm (139)", "r²SCAN lattice constants, Å": [3.835, 3.835, 8.579], "r²SCAN bulk modulus, GPa": 136, "supercell": "108 sites, at least 11.5 Å from their images", "formation energy, eV per atom": {"r²SCAN": -0.48, "PBEsol": -0.42, "RPBE": -0.42, "optB86b-vdW": -0.42}, "r²SCAN mean Bader charges, e": {"Nb": -0.58, "Al": 0.19}, "r²SCAN chemical potentials, in eV from the pure elements'": {"Nb-rich": {"Nb": 0.0, "Al": -0.64}, "Al-rich": {"Nb": -1.93, "Al": 0.0}}}, "values": {"migration barrier, eV": {"r²SCAN": 1.51, "PBEsol": 1.48, "RPBE": 1.34, "optB86b-vdW": 1.4}, "vacancy's formation energy, eV": {"against pure Al": {"r²SCAN": 2.42, "PBEsol": 2.29, "RPBE": 2.06, "optB86b-vdW": 2.18}, "Nb-rich": {"r²SCAN": 1.78, "PBEsol": 1.73, "RPBE": 1.5, "optB86b-vdW": 1.62}, "Al-rich": {"r²SCAN": 2.42, "PBEsol": 2.29, "RPBE": 2.06, "optB86b-vdW": 2.18}}, "activation energy with equilibrium vacancies, eV": {"Nb-rich": {"r²SCAN": 3.45, "PBEsol": 3.37, "RPBE": 3.0, "optB86b-vdW": 3.17}, "Al-rich": {"r²SCAN": 4.1, "PBEsol": 3.94, "RPBE": 3.56, "optB86b-vdW": 3.73}}, "binding energy of the lowest pair, eV": {"r²SCAN": -0.16, "PBEsol": -0.16, "RPBE": -0.16, "optB86b-vdW": -0.16}, "activation energy at a fixed concentration of vacancies, eV": {"r²SCAN": 1.67, "PBEsol": 1.64, "RPBE": 1.5, "optB86b-vdW": 1.56}, "the path's highest hop that moves the guest": {"in which": "the guest moves 2.66 Å", "its top over the lowest pair, eV": {"r²SCAN": 1.51, "PBEsol": 1.51, "RPBE": 1.34, "optB86b-vdW": 1.41}}, "directions": "That barrier is for travel within the (0 0 1) plane or any equivalent. A vacancy that goes further than 5.2 Å from the guest wasn't tried, and might open more directions at that barrier.", "migration barrier in all three dimensions (an upper bound), eV": {"r²SCAN": 1.72, "PBEsol": 1.64, "RPBE": 1.52, "optB86b-vdW": 1.54}, "agreement": "r²SCAN, PBEsol, RPBE and optB86b-vdW put the migration barrier from 1.34 to 1.51 eV, a spread of 11% of r²SCAN's value."}, "rates": {"about": "Each is log₁₀ of a rate in s⁻¹, as ν exp(−E/kT) with that functional's energy. ν is 3 THz, the frequency in a sine-shaped well of the limiting hop's r²SCAN height, length and mass. That leaves out the entropy and the number of equivalent hops, which can add two or more decades, and an error of 0.1 eV is 0.75 decades at 400 °C.", "one pair's passages over the highest saddle": {"100 °C": {"r²SCAN": -8.0, "PBEsol": -7.6, "RPBE": -5.7, "optB86b-vdW": -6.4}, "400 °C": {"r²SCAN": 1.1, "PBEsol": 1.4, "RPBE": 2.4, "optB86b-vdW": 2.0}, "800 °C": {"r²SCAN": 5.4, "PBEsol": 5.5, "RPBE": 6.2, "optB86b-vdW": 5.9}}}, "the lowest form, in r²SCAN": {"form": "The guest is on a site of Al, 0.01 Å from its centre. Empty site: Al (4.8 Å from the guest).", "guest's nearest atoms' distances, Å": {"Al": [2.68, 2.69, 2.7, 2.71, 2.79, 2.81, 2.82, 2.82], "Nb": [2.94, 2.94, 2.95, 2.95]}, "guest's Bader charge, e": -1.42, "guest's Bader volume, Å³": 21.1, "guest's moment, μB": 0.0, "relaxation volume, Å³": 1.0, "atoms around the guest (x y z from it, Å)": "Al -1.90 1.90 0.01; Al 1.91 1.90 0.01; Al 1.90 -1.91 0.01; Al -1.90 -1.93 0.06; Al 0.00 -1.89 -2.05; Al 0.01 1.88 -2.09; Al -1.88 -0.04 2.10; Al 1.88 -0.01 2.10; Nb -1.96 0.00 -2.19; Nb 0.03 -1.95 2.20; Nb 1.98 0.00 -2.19; Nb 0.00 1.96 2.20"}, "the highest saddle, in r²SCAN": {"on a hop in which": "the guest moves 2.66 Å", "guest's nearest atoms' distances, Å": {"Al": [2.42, 2.43, 2.77], "Nb": [2.73, 2.74, 3.11]}, "guest's moment, μB": 0.0, "relaxation volume, Å³": 5.0, "atoms around the guest (x y z from it, Å)": "Al -0.84 -2.10 -0.86; Al -0.84 2.11 -0.86; Nb 1.17 -2.05 1.38; Nb 1.17 2.06 1.38; Al -2.65 0.00 -0.80; Nb -0.84 0.00 -2.99; Al 2.91 0.00 1.25; Al 2.95 -1.84 -0.82"}, "path": {"about": "Energies here are r²SCAN's with the quicker settings, over form A, which is the lowest with the final ones. These hops can be repeated without end, and each round advances the guest by 1.92 Å along [1 0 0] on average.", "forms": {"A": {"energy, eV": 0.0, "form": "The guest is on a site of Al, 0.01 Å from its centre. Empty site: Al (4.8 Å from the guest)."}, "B": {"energy, eV": 0.49, "form": "The guest is on a site of Al, 0.03 Å from its centre. Empty site: Al (3.8 Å from the guest)."}, "C": {"energy, eV": 0.48, "form": "The guest is on a site of Al, 0.05 Å from its centre. Empty site: Al (2.7 Å from the guest)."}, "D": {"energy, eV": 0.09, "form": "The guest is on a site of Al, 0.04 Å from its centre. Empty site: Al (2.9 Å from the guest)."}, "E": {"energy, eV": 0.86, "form": "The guest is on a site of Al, 0.21 Å from its centre. Empty site: Al (2.7 Å from the guest)."}}, "hops": [{"from": "A", "to": "B", "in which": "an atom of Al moves 2.73 Å", "top, eV": 1.34}, {"from": "B", "to": "C", "in which": "an atom of Al moves 2.46 Å", "top, eV": 1.07}, {"from": "C", "to": "D", "in which": "an atom of Al moves 2.62 Å", "top, eV": 1.23}, {"from": "D", "to": "E", "in which": "the guest moves 2.66 Å", "top, eV": 1.49}, {"from": "E", "to": "E", "in which": "an atom of Al moves 2.48 Å", "top, eV": 1.41}, {"from": "E", "to": "D", "in which": "the guest moves 2.66 Å", "top, eV": 1.49}, {"from": "D", "to": "C", "in which": "an atom of Al moves 2.62 Å", "top, eV": 1.23}, {"from": "C", "to": "B", "in which": "an atom of Al moves 2.46 Å", "top, eV": 1.07}, {"from": "B", "to": "A", "in which": "an atom of Al moves 2.73 Å", "top, eV": 1.34}]}, "run_times": ["r²SCAN relaxation of the perfect supercell, in our DFT code (108 atoms): 38 s on 16 vCPUs (AMD EPYC).", "r²SCAN single points at the full cutoff, on the fine mesh with a search for lower electronic states, and on the coarse mesh, in our DFT code, 11 runs (107 to 108 atoms): 25 to 42 s each on one H100.", "single points in PBEsol, RPBE, optB86b-vdW, in our DFT code, 4 runs (107 to 108 atoms): 10 to 42 s each on one H100.", "relaxations of a reference crystal or molecule in each functional, in our DFT code, 8 runs (1 to 4 atoms): 4 to 59 s each on 8 vCPUs (AMD EPYC, AMD EPYC 9755, Intel Xeon).", "a search for forms and paths with the learned potential PET-OMat-S 1.0, which only proposes structures (107 atoms): 351 s on 8 vCPUs (Intel Xeon).", "a stretch of the search for the lowest path, which is many r²SCAN relaxations and elastic bands, in our DFT code (107 atoms): 112 s on one H100.", "a search for single sites' forms with the learned potential PET-OMat-S 1.0, which only proposes structures, 2 runs (107 to 108 atoms): 61 to 276 s each on 4 vCPUs (AMD EPYC, Intel Xeon).", "r²SCAN relaxations of one site, in our DFT code, 2 runs (107 to 108 atoms): 112 to 128 s each on 8 vCPUs (AMD EPYC, AMD EPYC 9755)."]}